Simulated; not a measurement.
{"formula": "Mg2CoNb2O8", "space_group": "C2/c", "property": "Raman spectrum", "method": {"name": "harmonic modes at Γ, from force constants by displacements in r²SCAN+U", "program": "The DFT code, with our own scripts for the modes and their symmetries", "known_error": "In our tests on 11 magnets with a gap, ten of them with a U, half of 62 measured Raman lines were met within 1.2%, and nine in ten within 3.8%."}, "notes": ["Only a few kinds of bond are examined in naming a mode's motion, so it may also stretch others.", "Scattering by magnons is left out.", "The remaining notes are on the crystal's structure and ground state.", "In our tests on oxides, the gap in r²SCAN with a U missed measured ones by 0.5 eV on average, and was about as often too wide as too narrow.", "r²SCAN+U can choose the wrong magnetic order, or give one to a crystal that really has none."], "caution": "The crystal's structure or ground state is in some doubt; see the notes after the results.", "values": {"lines_allowed_by_symmetry": 39, "strongest_line_cm-1": null, "strongest_line_percent_of_area": null, "strongest_line_efficiency_1e-9_per_cm_per_sr": null, "total_efficiency_1e-9_per_cm_per_sr": null, "lines": [{"frequency_cm-1": 106, "symmetry": "Ag", "kinetic_energy_and_motion": "Nb 72%, O 21%"}, {"frequency_cm-1": 109, "symmetry": "Bg", "kinetic_energy_and_motion": "Nb 65%, O 28%"}, {"frequency_cm-1": 147, "symmetry": "Bg", "kinetic_energy_and_motion": "Nb 65%, O 20%"}, {"frequency_cm-1": 150, "symmetry": "Bg", "kinetic_energy_and_motion": "Co 91%"}, {"frequency_cm-1": 152, "symmetry": "Ag", "kinetic_energy_and_motion": "Co 42%, Nb 39%, O 16%"}, {"frequency_cm-1": 197, "symmetry": "Ag", "kinetic_energy_and_motion": "Mg 41%, Nb 27%, O 22%"}, {"frequency_cm-1": 197, "symmetry": "Bg", "kinetic_energy_and_motion": "O 62%, Nb 17%"}, {"frequency_cm-1": 204, "symmetry": "Bg", "kinetic_energy_and_motion": "Co 38%, Nb 29%, O 18%"}, {"frequency_cm-1": 212, "symmetry": "Ag", "kinetic_energy_and_motion": "Mg 37%, Nb 31%, O 27%"}, {"frequency_cm-1": 223, "symmetry": "Ag", "kinetic_energy_and_motion": "Co 36%, Nb 35%, O 26%"}, {"frequency_cm-1": 245, "symmetry": "Bg", "kinetic_energy_and_motion": "O 53%, Mg 29%"}, {"frequency_cm-1": 263, "symmetry": "Ag", "kinetic_energy_and_motion": "O 82%"}, {"frequency_cm-1": 272, "symmetry": "Bg", "kinetic_energy_and_motion": "Co 31%, Nb 29%, O 25%"}, {"frequency_cm-1": 285, "symmetry": "Bg", "kinetic_energy_and_motion": "O 76%"}, {"frequency_cm-1": 287, "symmetry": "Ag", "kinetic_energy_and_motion": "Mg 47%, O 44%"}, {"frequency_cm-1": 293, "symmetry": "Ag", "kinetic_energy_and_motion": "O 84%"}, {"frequency_cm-1": 328, "symmetry": "Ag", "kinetic_energy_and_motion": "O 83%"}, {"frequency_cm-1": 339, "symmetry": "Ag", "kinetic_energy_and_motion": "O 73%, Mg 20%"}, {"frequency_cm-1": 340, "symmetry": "Bg", "kinetic_energy_and_motion": "O 66%, Mg 20%"}, {"frequency_cm-1": 350, "symmetry": "Bg", "kinetic_energy_and_motion": "O 80%"}, {"frequency_cm-1": 359, "symmetry": "Ag", "kinetic_energy_and_motion": "Mg 71%, O 24%"}, {"frequency_cm-1": 373, "symmetry": "Bg", "kinetic_energy_and_motion": "O 65%, Mg 23%"}, {"frequency_cm-1": 415, "symmetry": "Bg", "kinetic_energy_and_motion": "O 52%, Mg 43%"}, {"frequency_cm-1": 420, "symmetry": "Ag", "kinetic_energy_and_motion": "O 94%"}, {"frequency_cm-1": 421, "symmetry": "Ag", "kinetic_energy_and_motion": "O 74%, Mg 20%"}, {"frequency_cm-1": 456, "symmetry": "Bg", "kinetic_energy_and_motion": "O 57%, Mg 40%"}, {"frequency_cm-1": 476, "symmetry": "Bg", "kinetic_energy_and_motion": "O 58%, Mg 34%"}, {"frequency_cm-1": 481, "symmetry": "Ag", "kinetic_energy_and_motion": "O 96%; stretches Nb–O"}, {"frequency_cm-1": 492, "symmetry": "Bg", "kinetic_energy_and_motion": "O 91%"}, {"frequency_cm-1": 528, "symmetry": "Ag", "kinetic_energy_and_motion": "O 85%; stretches Nb–O"}, {"frequency_cm-1": 534, "symmetry": "Bg", "kinetic_energy_and_motion": "O 76%, Mg 21%"}, {"frequency_cm-1": 538, "symmetry": "Ag", "kinetic_energy_and_motion": "O 83%, Mg 16%"}, {"frequency_cm-1": 582, "symmetry": "Bg", "kinetic_energy_and_motion": "O 89%; stretches Nb–O"}, {"frequency_cm-1": 590, "symmetry": "Bg", "kinetic_energy_and_motion": "O 94%; stretches Nb–O"}, {"frequency_cm-1": 594, "symmetry": "Ag", "kinetic_energy_and_motion": "O 90%; stretches Nb–O"}, {"frequency_cm-1": 694, "symmetry": "Bg", "kinetic_energy_and_motion": "O 89%; stretches Nb–O"}, {"frequency_cm-1": 769, "symmetry": "Ag", "kinetic_energy_and_motion": "O 90%; stretches Nb–O"}, {"frequency_cm-1": 800, "symmetry": "Bg", "kinetic_energy_and_motion": "O 96%; stretches Nb–O"}, {"frequency_cm-1": 857, "symmetry": "Ag", "kinetic_energy_and_motion": "O 87%; stretches Nb–O"}], "optical_modes_by_where_symmetry_allows_them": {"Raman": "19Ag + 20Bg", "infrared": "18Au + 18Bu"}}, "structure": {"cell": {"a": 18.871, "b": 5.949, "c": 5.132, "beta": 90.56}, "sites": [["Mg", "8f", 0.2292, 0.1405, 0.253], ["Co", "4e", 0, 0.1486, 0.25], ["Nb", "8f", 0.1151, 0.3306, 0.7557], ["O", "8f", 0.0584, 0.1243, 0.9127], ["O", "8f", 0.0703, 0.3898, 0.4186], ["O", "8f", 0.1873, 0.3959, 0.042], ["O", "8f", 0.1904, 0.1453, 0.6146]], "relaxed_in": "r²SCAN+U (U = 2.3 eV on Co)", "starting_structure": "a calculated one from the Materials Project"}, "ground_state": {"method": "r²SCAN+U", "program": "dft", "energy_above_hull_meV_per_atom": 15, "magnetic_order": "ferromagnetic", "kind_of_order_is_decided_in_this_method": false}, "notes_on_the_results": {"notes": ["The lines' areas aren't calculated. The DFT code gives a magnet's only in a GGA, and in PBEsol without a U this one has no gap, or almost none.", "A separate calculation of its harmonic spectrum, by frozen waves, found no imaginary mode at its own wavevectors.", "The remaining notes are on the crystal's structure and ground state.", "The magnetic order is undecided, since the lowest states are too close to rank with confidence.", "The gap depends on the order: in r²SCAN+U and on the same k-points, another state, with opposed spins and no net moment, has a gap that is 0.09 eV wider."]}, "run_times": {"this_property": ["r²SCAN+U finite-difference Γ-point phonons with their ground state (26 atoms, 36 k-points, spin-polarised): 3.4 min on one H100 GPU.", "PBEsol single point (26 atoms, 36 k-points, spin-polarised): 28 s on 4 vCPUs (Intel Xeon).", "Together these used 1.9 vCPU-minutes and 3.4 min of an H100."]}}